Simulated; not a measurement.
{"formula": "CsSr2PuO5", "space_group": "Immm", "property": "altermagnetism and spin splitting", "method": {"name": "r²SCAN+U (U = 1 eV on Pu)", "program": "dft", "known_error": "Its classing of a given order agreed with a second analysis for all 137 antiferromagnets in our tests, so it is as sure as the calculated order and structure."}, "notes": ["These values belong to the calculated collinear order, which may well not be the real one, and another order would have others.", "The values leave out spin–orbit coupling.", "The remaining notes are on the crystal's structure and ground state.", "The moments on plutonium are the spins alone, without the orbital moment, which opposes the spin and is usually as large or larger. The real moments on plutonium, and their order, may be quite different, or they may vanish.", "With spin–orbit coupling a gap in r²SCAN+U is usually too narrow, so it needn't be nearer the real one than the gap without.", "r²SCAN+U can choose the wrong magnetic order, or give one to a crystal that really has none."], "caution": "The crystal's structure or ground state is in some doubt; see the notes after the results.", "structure": {"cell": {"a": 4.364, "b": 6.471, "c": 11.604}, "sites": [["Cs", "2a", 0, 0, 0], ["Sr", "4j", 0.5, 0, 0.276], ["Pu", "2c", 0.5, 0.5, 0], ["O", "2d", 0.5, 0, 0.5], ["O", "8l", 0, 0.2155, 0.3619]], "relaxed_in": "r²SCAN+U (U = 1 eV on Pu)", "starting_structure": "a calculated one from the Alexandria database"}, "values": {"is_altermagnet": false, "largest_spin_moment_within_a_sphere_μB": 2.78}, "ground_state": {"method": "r²SCAN+U", "program": "dft", "energy_above_hull_meV_per_atom": 6, "magnetic_order": "antiferromagnetic"}, "notes_on_the_results": {"notes": ["In the calculated order, spins are opposed in all of the Pu–Pu pairs at 4.36 Å. The real crystal's pattern can be another.", "It isn't an altermagnet, since a translation takes one spin's atoms to the other's, which makes the two spins' bands the same at every k-point. None of the orders that were searched is one.", "The remaining notes are on the crystal's structure and ground state.", "An order of the f orbitals strains the crystal by up to 0.6% and shifts atoms by up to 0.04 Å, which is averaged out in the structure that is given."]}}